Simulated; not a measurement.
{"formula": "CuZn3InS5", "space_group": "P1", "property": "point defect", "of": {"defect": "Nd on In's site", "site": ["In", "1a", 0.9978, 0.5984, 0.1997]}, "method": {"name": "HSE06 supercell at one k-point, with the atoms held where r²SCAN left them after a search in PBEsol, and corrected for its size, with the 4f electrons of Nd held in the core, as many as Nd³⁺ has", "program": "VASP 6.6.1, with our DFT code for the band gap and the permittivities, and pydefect 0.10.1 for the correction", "known_error": "This sort of defect wasn't checked systematically, but donors' levels deeper than 0.1 eV were 0.3 eV from measured ones on average, and anion vacancies' 0.5 eV; any level at which the 4f shell of Nd gains or loses an electron is missing, and so is any charge that needs one."}, "notes": ["VASP then ran HSE06 on one of the defect's structures and on the perfect cell, with the atoms held. Those are the states that were stable in r²SCAN or might become so, and the hybrid hasn't tested any other charge. The valence-band top is the perfect cell's highest level, moved by r²SCAN's step from its k-point to the true top, and the gap of 2.2 eV is HSE06's by our DFT code.", "The 4f electrons of Nd are held in the core, so any band edge, level or trapping that they would bring is left out.", "An electron that might trap itself beside it wasn't sought. Only the nearest neighbours are listed, so longer bonds may be left out.", "The remaining notes are on the crystal's structure and ground state.", "r²SCAN puts Cu's and Ag's filled d levels too high, so such a compound's gap is typically 0.6 to 1.1 eV too narrow, and can close."], "values": {"host_band_gap_eV": 2.18, "stable_charges": [0], "transition_levels": []}, "structure": {"cell": {"a": 6.321, "b": 6.658, "c": 10.172, "alpha": 109.11, "beta": 90.02, "gamma": 89.97}, "sites": [["Cu", "1a", 0, 0, 0], ["Cu", "1a", 0.4993, 0.8712, 0.3973], ["Zn", "1a", 0.0033, 0.2028, 0.4015], ["Zn", "1a", 0.4972, 0.265, 0.2067], ["Zn", "1a", 0.496, 0.4629, 0.5892], ["Zn", "1a", 0.4987, 0.6697, 0.0017], ["Zn", "1a", 0.9903, 0.4022, 0.7944], ["Zn", "1a", 0.9972, 0.7995, 0.598], ["In", "1a", 0.499, 0.0616, 0.7994], ["In", "1a", 0.9978, 0.5984, 0.1997], ["S", "1a", 0.3627, 0.9988, 0.0099], ["S", "1a", 0.3657, 0.4143, 0.7971], ["S", "1a", 0.3674, 0.7907, 0.5868], ["S", "1a", 0.3694, 0.1957, 0.3999], ["S", "1a", 0.3907, 0.6001, 0.2006], ["S", "1a", 0.8624, 0.88, 0.4077], ["S", "1a", 0.8675, 0.2478, 0.1984], ["S", "1a", 0.8677, 0.6714, 0.9895], ["S", "1a", 0.8672, 0.4698, 0.5974], ["S", "1a", 0.8913, 0.0678, 0.8014]], "relaxed_in": "r²SCAN", "starting_structure": "a calculated one from the Materials Project"}, "ground_state": {"method": "r²SCAN", "program": "our DFT code", "energy_above_hull_meV_per_atom": 11, "magnetic_order": "none"}, "notes_on_the_results": {"notes": ["Charges from +2 to −2 were calculated, in a supercell of 80 atoms whose images lie 12.0 Å apart. There, at one mean-value k-point, away from Γ, VASP relaxed 19 defect structures with PBEsol, and then, with r²SCAN, the best at each charge that the defect held. A relaxation stops, often at its first step in the second functional, once it is predicted to gain under 4 meV more in the first or 8 meV in the second, and that gain is counted. One that runs out of steps may have up to 50 meV left. The size correction (after Kumagai and Oba) uses a static permittivity of 8.9 to 9.6 by axis. Of two sites it is on the one that is lowest at a charge of 0, by 0.05 eV in PBEsol. Its other charges were started only there, and on another site its levels may differ.", "The defect is neutral at every Fermi level, with no level found in the gap. No positive state was found to be stable in the gap. No negative state was found to be stable in the gap.", "Counting from the valence-band top, the study from r²SCAN's energies, in the same gap, has no level in the gap.", "At a charge of 0, it has 4 S at 2.68 to 2.71 Å, where In had 4 S at 2.48 Å."]}, "run_times": {"this_property": ["Our DFT code, r²SCAN single point (20 atoms, 24 k-points): 15 s on 4 vCPUs (AMD EPYC 9R45).", "Our DFT code, HSE06 single point (20 atoms, 36 k-points): 3.3 min on 32 vCPUs (AMD EPYC).", "Our DFT code, r²SCAN single point with band energies (20 atoms, 75 k-points, bands at 4 k-points): 21 s on 16 vCPUs (AMD EPYC).", "Our DFT code, r²SCAN DFPT Γ-point phonons, permittivity and Born charges with their ground state (20 atoms, 60 k-points, further k-points of its own for the field's response): 7.4 min on 16 vCPUs (AMD EPYC).", "pydefect, finite-size charge corrections, 17 runs: 1 to 3 s each on 4 vCPUs, summing to 38 s.", "Its runs, timed or not, include those on the perfect crystal, and the semilocal search for the defect's structures."]}}